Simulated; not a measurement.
{"formula": "Mg2AlSbO6", "space_group": "R3", "property": "Bader charges", "method": {"name": "r²SCAN, with Bader's analysis of the density", "program": "our DFT code", "known_error": "In our tests on over 100 crystals, our DFT code's and VASP's mean charges of an element differed by 0.01 e in the median, and by about 0.3 e at most, in perchlorates, where our DFT code's match a calculation with all the electrons."}, "notes": ["A Bader charge is not an oxidation state: in a salt it's usually smaller, and in an alloy it also counts how the atoms share the space.", "Our own script averages the atoms' charges, and gives any maximum of the density on a bond between two like atoms of a non-metal or metalloid to those atoms.", "The values leave out spin–orbit coupling.", "The remaining notes are on the crystal's structure and ground state.", "The gap in r²SCAN is typically 20 to 30% too narrow, by our tests."], "values": {"mean_charges_e": {"Mg": 1.76, "Al": 2.6, "Sb": 3.05, "O": -1.53}, "mean_basin_volumes_Å3": {"Mg": 4.6, "Al": 3.3, "Sb": 8.9, "O": 13.1}}, "structure": {"cell": {"a": 5.072, "c": 13.479}, "sites": [["Mg", "3a", 0, 0, 0], ["Mg", "3a", 0, 0, 0.4996], ["Al", "3a", 0, 0, 0.2111], ["Sb", "3a", 0, 0, 0.7088], ["O", "9b", 0.0453, 0.6994, 0.2784], ["O", "9b", 0.0508, 0.3579, 0.7806]], "relaxed_in": "r²SCAN", "starting_structure": "a calculated one from the Alexandria database"}, "ground_state": {"method": "r²SCAN", "program": "our DFT code", "energy_above_hull_meV_per_atom": 33, "magnetic_order": "none"}, "run_times": {"this_property": ["Our DFT code, r²SCAN single point with Bader charges (10 atoms, 432 k-points): 15 s on 4 vCPUs (AMD EPYC)."]}}